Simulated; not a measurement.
{"fragment": "O", "formula": "O", "covered_by": "O*, 22 in the cell, or 13.2 a nm²", "face": "Mo(321)", "about": "Part of a network of reactions for the thermal atomic layer deposition of Mo on itself. The slab was cut from the crystal at rev-vdW-DF2's lattice (a = 3.149 Å), and is 8.2 Å thick, with its lowest 45% of atoms held. It has narrow (110) terraces, between close-packed steps. In rev-vdW-DF2's tests of this slab with Cl, CO and an adatom, a finer k-mesh than the energies' moved an energy of adsorption by up to 0.02 eV (0.9%), a wider cell (where the site was the same) by 0.010 eV (0.5%), and more held layers by 0.007 eV (0.4%), where the percentages are of those energies' mean size.", "method": "Plane-wave PAW DFT in our DFT code. rev-vdW-DF2 made the structures and vibrations, from starts that learned potentials proposed, and r²SCAN+rVV10, optB88-vdW and RPBE are single points on those structures. optB88-vdW is close kin to rev-vdW-DF2, so their agreement shows little. RPBE has no dispersion, so it binds large fragments too weakly, to the slab and to each other. A star marks what is adsorbed. Energies are electronic, with no zero-point energy unless they say so. PET-MAD ran with D3 dispersion. The slab is Mo99, with its lowest 45 atoms held, in a cell of 1.67 nm² by 22.5 Å, with a dipole correction. Its k-mesh is 2×2 shifted for structures and 2×2 shifted for energies, which are extrapolated from a Gaussian smearing of 0.2 eV. Each energy had a search for lower electronic states. rev-vdW-DF2's also tested for a magnet, and the other methods have spin only where it found one. In a bond or a structure the slab's atoms are marked (s) and the layer's (l), and z is from the slab's highest atom under the layer alone. Atoms count as bonded within 1.22 times the sum of their covalent radii plus 0.1 Å, and hollows of different stacking aren't told apart. Wavenumbers are with the slab held still, so by the reduced mass the stretch of a bond to one of its atoms is too low, by up to about half where that atom is much the lighter. The layer is held still too, so the stretch of a heavy atom's bond to one of its light atoms can be several times too low. The layer's copies are spectators, and whatever the equation names is added to them. Every structure has that same count, which stay whole on the slab but are arranged anew, and its energy is taken against the layer alone, as its own search arranged it, which needn't be the lowest way. What is added can squeeze the spectators into the rest of a small cell, which can cost more than on a wide face at this coverage. Only a metal atom that is added, bare or in a complex, may bond to spectators, and not if one of its ligands is their like. Any other bond to one counts as another species, and so as another step. Whether such a layer would form, or last at a process's temperature, isn't tested here.", "the_layer_alone_in_rev-vdW-DF2": {"copies_by_their_bonds": {"O to 3 Mo": 9, "O to 4 Mo": 7, "O to 2 Mo": 6}}, "known_errors": ["Against 9 binding energies of H, O and small molecules on Ru, Rh and Ir, derived from measurements, the mean absolute error was 0.33 eV (29% of the mean size) in rev-vdW-DF2, 0.49 (43%) in r²SCAN+rVV10, 0.33 (29%) in optB88-vdW and 0.29 (25%) in RPBE. In rev-vdW-DF2, all of them were too strong. RPBE's error is mostly that of NH₃ and two alkanes, which it binds too weakly or not at all. In rev-vdW-DF2, 7 differences between them of over 0.2 eV (0.61 on average) were 25% off, and 100% had the right sign. So rev-vdW-DF2 missed our pass mark (0.2 eV and 25%, with differences under 50% off and 85% right in sign). Trends between faces are barely tested. No measured case had a halogen, a precursor or a large ligand, or was on Mo or a compound.", "That check is of clean faces. Among spectators only two values were checked, water's binding among O on Ru and CO's barrier to burning among O on Rh (with 0.44 of a layer, against the measured 0.5), and the mean absolute error was 0.18 eV (20% of the mean size) in rev-vdW-DF2, 0.33 (37%) in r²SCAN+rVV10, 0.18 (21%) in optB88-vdW and 0.27 (30%) in RPBE. These are too few for a pass.", "A lower arrangement may exist. A fragment that is no step's reactant has seldom had such a start.", "Of 161 random states and tops on covered faces, a search twice as long from another seed found one lower by over 0.1 eV for 29 (18%), by 1.12 eV at most, and only a higher one for 25. It found one for 1 of the 2 that had none.", "In 14 random cases with no spin in the narrower cells, VASP's r²SCAN+rVV10 gave the saddles' heights over their two ends within 0.008 eV of this program's on average (1.0% of their mean size), and 0.04 eV at worst."], "search": "The learned potential PET-MAD relaxed 121 starts, and then 64 changes to the lowest. Some were set aside, as it bonded to a spectator (5 starts). Another learned potential relaxed the lowest again. DFT relaxed 3 of the proposed structures.", "reaction": "H2O(g) → O* + H2(g)", "its_energy_eV": {"covered": {"rev-vdW-DF2": -1.89, "r²SCAN+rVV10": -1.97, "optB88-vdW": -1.94, "RPBE": -1.42, "range": "0.55 eV, 30% of their mean size (0.08 eV without RPBE)", "signs": "agree"}, "clean": {"rev-vdW-DF2": -1.82, "r²SCAN+rVV10": -1.94, "optB88-vdW": -1.89, "RPBE": -1.43}}, "rise_from_the_clean_face_eV": {"rev-vdW-DF2": -0.07, "r²SCAN+rVV10": -0.02, "optB88-vdW": -0.06, "RPBE": 0.01, "range": "0.08 eV, of values near zero (0.05 eV without RPBE)", "signs": "too near zero to tell"}, "in_rev-vdW-DF2": {"bonded": "O to 3 Mo", "bonded_on_the_clean_face": "O to 3 Mo", "bonds_to_the_slab_Å": {"O1–Mo(s)": [1.98, 2.02, 2.07]}, "bader_charge_e": -0.99, "work_function_eV": {"the_layer_alone": 6.12, "with_it": 6.2}, "wavenumbers_cm-1": "402 432 568", "to_the_nearest_spectators_Å": ["O1–O(l) 2.70", "O1–O(l) 2.70", "O1–O(l) 3.00"], "structure_Å": "O1 0.00 0.00 0.31; Mo(s) -0.92 -1.19 -1.12; Mo(s) 1.44 0.16 -1.11; Mo(s) -0.77 1.67 -0.41; O(l) 2.34 1.33 0.32; O(l) -2.33 -1.36 0.29; O(l) 2.27 -1.80 -0.49"}, "notes": ["Some of the clean face's values are from a cell of another width."], "run_times": ["a search for a fragment's layers with the learned potential PET-MAD (139 atoms): 3,742 s on 16 vCPUs (AMD EPYC).", "anneals by molecular dynamics, and relaxations with a learned potential, and not DFT (121 atoms): 157 s on one shared H100.", "relaxations with a learned potential, and not DFT, 2 runs (121 to 122 atoms): 1 to 2 s each on one shared H100.", "rev-vdW-DF2 relaxation of a slab in our DFT code, 8 runs (121 to 122 atoms): 111 to 390 s each on 16 vCPUs (AMD EPYC, Intel Xeon).", "rev-vdW-DF2 single point on a slab in our DFT code, with a search for lower electronic states, 6 runs (121 to 122 atoms): 52 to 1,102 s each on 16 vCPUs (AMD EPYC, Intel Xeon).", "a search for a fragment's poses with the learned potential PET-MAD (100 atoms): 98 s on 16 vCPUs (Intel Xeon).", "a search for a fragment's poses among spectators with the learned potential PET-MAD (122 atoms): 618 s on 16 vCPUs (AMD EPYC).", "r²SCAN+rVV10 single point on a slab in our DFT code, with a search for lower electronic states, 3 runs (121 to 122 atoms): 233 to 335 s each on 16 vCPUs (AMD EPYC, Intel Xeon).", "optB88-vdW single point on a slab in our DFT code, with a search for lower electronic states, 3 runs (121 to 122 atoms): 66 to 194 s each on 16 vCPUs (AMD EPYC, Intel Xeon).", "RPBE single point on a slab in our DFT code, with a search for lower electronic states, 3 runs (121 to 122 atoms): 48 to 114 s each on 16 vCPUs (AMD EPYC, Intel Xeon).", "rev-vdW-DF2 force constants of an adsorbate by finite differences in our DFT code (122 atoms): 307 s on 16 vCPUs (Intel Xeon)."]}